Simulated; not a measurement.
{"formula": "Zr2ON2", "space_group": "P1", "property": "band gap", "method": {"name": "HSE06, without phonons or spin–orbit coupling, but for the values that name the coupling", "program": "dft", "known_error": "In our tests on 150 semiconductors to which it gave 1 to 4 eV, HSE06 missed the measured gap by 0.3 eV on average, and was up to about 1 eV too narrow in ionic ones."}, "notes": ["Coordinates of k are in the reciprocal axes of the conventional cell."], "values": {"band_gap_eV": 2.95, "gap_type": "indirect", "valence_top_at": "zone-boundary point k = (−0.5, 0.5, 0.5)", "conduction_bottom_at": "Γ", "least_direct_gap_eV": 3.0, "least_direct_gap_at": "Γ", "band_gap_with_spin_orbit_eV": 2.95}, "structure": {"cell": {"a": 8.762, "b": 8.789, "c": 8.796, "alpha": 109.47, "beta": 109.44, "gamma": 109.34}, "sites": [["Zr", "1a", 0, 0, 0], ["Zr", "1a", 0.0059, 0.4929, 0.5013], ["Zr", "1a", 0.0394, 0.7059, 0.2438], ["Zr", "1a", 0.226, 0.1845, 0.4616], ["Zr", "1a", 0.2567, 0.4712, 0.226], ["Zr", "1a", 0.2675, 0.9636, 0.7152], ["Zr", "1a", 0.2919, 0.7451, 0.9635], ["Zr", "1a", 0.4738, 0.2148, 0.1833], ["Zr", "1a", 0.4916, 0.9223, 0.4221], ["Zr", "1a", 0.5118, 0.4348, 0.9262], ["Zr", "1a", 0.5388, 0.7145, 0.7504], ["Zr", "1a", 0.7195, 0.6776, 0.4704], ["Zr", "1a", 0.7456, 0.9669, 0.2069], ["Zr", "1a", 0.7576, 0.4728, 0.7146], ["Zr", "1a", 0.7865, 0.2532, 0.9699], ["Zr", "1a", 0.9733, 0.2204, 0.6761], ["O", "1a", 0.0275, 0.2224, 0.9377], ["O", "1a", 0.2071, 0.9529, 0.9372], ["O", "1a", 0.2166, 0.2008, 0.7309], ["O", "1a", 0.4916, 0.4758, 0.1795], ["O", "1a", 0.7151, 0.1877, 0.6819], ["O", "1a", 0.7682, 0.9306, 0.4546], ["O", "1a", 0.9803, 0.9157, 0.1985], ["O", "1a", 0.9815, 0.7444, 0.4767], ["N", "1a", 0.0148, 0.4519, 0.247], ["N", "1a", 0.0268, 0.4912, 0.7603], ["N", "1a", 0.2406, 0.6891, 0.1691], ["N", "1a", 0.2624, 0.231, 0.2523], ["N", "1a", 0.2863, 0.7284, 0.7025], ["N", "1a", 0.3004, 0.9784, 0.4897], ["N", "1a", 0.4807, 0.4287, 0.6704], ["N", "1a", 0.4834, 0.7004, 0.4827], ["N", "1a", 0.5176, 0.6925, 0.9924], ["N", "1a", 0.5243, 0.1911, 0.9515], ["N", "1a", 0.5266, 0.0095, 0.2259], ["N", "1a", 0.7216, 0.4241, 0.4407], ["N", "1a", 0.7492, 0.0004, 0.9799], ["N", "1a", 0.7887, 0.5113, 0.986], ["N", "1a", 0.8067, 0.7387, 0.7491], ["N", "1a", 0.9956, 0.2323, 0.4437]], "relaxed_in": "r²SCAN", "starting_structure": "a calculated one from the Materials Project"}, "ground_state": {"method": "r²SCAN", "program": "dft", "energy_above_hull_meV_per_atom": 0, "band_gap_eV": 2.22, "magnetic_order": "none"}, "notes_on_the_results": {"notes": ["Spin–orbit coupling doesn't change the gap in r²SCAN on this structure, and so is taken not to change HSE06's."]}, "run_times": {"this_property": ["HSE06 single point with band energies (40 atoms, 3×3×3 k-mesh, bands at 7 k-points): 67 s on 32 vCPUs (AMD EPYC).", "r²SCAN+SOC single point with band energies (40 atoms, 3×3×3 k-mesh, with a search for the band edges over many further k-points): 4.0 min on 16 vCPUs (AMD EPYC).", "Together these used 1.7 vCPU-hours.", "Of these, the runs added for a study of the band edges with spin–orbit coupling (methods run: r²SCAN+SOC) used 65 vCPU-minutes.", "A calculation may also rest on runs that weren't added for it."]}}